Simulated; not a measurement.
{"material": "amorphous Sb₄₈Ge₅Se₄₇", "nominal_atomic_percent": {"Ge": 5.0, "Sb": 48.0, "Se": 47.0}, "how_its_cells_were_made": "A learned potential (a NEP) cooled 6 melts of about 100 atoms (starting temperature 1200 K) at 0.7 to 2.1 K/ps, under 0.3 GPa, and another, PET-MAD, annealed them. VASP, in r²SCAN+rVV10 without spin, then relaxed each glass's atoms and volume at 0 K. The melts were cooled under a load, which was chosen to bring six trial glasses near their measured densities. So fast a quench leaves more disorder than a real glass has, and the composition may really crystallise or unmix.", "cell": "Number 1 of 6. One cell's values scatter about the glass's.", "atoms_in_the_cell": {"Ge": 5, "Sb": 48, "Se": 47}, "structure": {"method": "A learned potential's quench, last relaxed in r²SCAN+rVV10 by our DFT code.", "cubic_cell_side_angstrom": 14.53, "positions_angstrom": {"Ge": [[11.98, 5.98, 9.15], [1.56, 6.77, 0.59], [11.32, 2.33, 9.01], [10.48, 3.5, 13.74], [7.4, 8.61, 6.21]], "Sb": [[9.07, 9.29, 2.81], [3.63, 9.29, 4.39], [14.06, 3.48, 11.74], [12.15, 9.66, 10.61], [7.24, 10.66, 7.95], [12.06, 0.18, 12.63], [12.37, 8.6, 0.02], [2.48, 2.68, 2.95], [9.77, 2.74, 1.97], [9.39, 5.62, 2.54], [7.78, 6.91, 13.88], [6.98, 13.72, 13.94], [0.36, 12.63, 10.78], [4.45, 12.94, 9.72], [1.0, 12.02, 5.34], [1.21, 4.24, 8.55], [5.03, 4.35, 7.15], [13.31, 1.21, 4.21], [8.19, 7.52, 9.94], [3.84, 6.96, 6.86], [1.2, 6.07, 6.37], [3.41, 3.62, 13.4], [9.6, 11.42, 6.45], [12.77, 10.84, 6.06], [8.03, 11.7, 4.04], [8.73, 4.62, 10.41], [4.44, 8.9, 13.75], [8.57, 10.76, 11.67], [6.22, 2.82, 4.27], [8.52, 11.32, 0.0], [6.94, 2.51, 1.46], [2.23, 12.8, 2.79], [10.29, 2.97, 4.89], [3.23, 0.36, 4.58], [8.1, 0.97, 10.16], [3.09, 10.72, 6.88], [13.01, 12.63, 1.84], [2.99, 5.56, 10.47], [1.29, 10.44, 13.62], [3.47, 14.32, 12.7], [9.41, 14.0, 2.94], [9.49, 14.16, 7.4], [13.2, 4.85, 2.23], [10.62, 8.21, 8.57], [4.54, 1.35, 9.69], [0.52, 8.33, 7.99], [5.27, 12.6, 6.92], [0.82, 0.26, 6.13]], "Se": [[6.63, 9.49, 0.58], [9.56, 8.23, 5.21], [0.07, 7.07, 2.44], [5.59, 7.02, 12.43], [2.96, 2.78, 7.23], [11.03, 13.46, 0.36], [11.87, 0.53, 7.3], [13.3, 11.02, 13.56], [8.49, 0.65, 5.18], [5.22, 4.45, 9.76], [1.99, 2.39, 11.59], [13.22, 8.3, 6.1], [4.74, 12.43, 13.96], [11.21, 5.0, 11.23], [6.08, 8.28, 4.26], [6.15, 1.64, 11.8], [8.09, 4.53, 5.02], [4.34, 11.27, 2.88], [1.27, 4.44, 0.12], [9.72, 1.24, 12.67], [3.71, 1.4, 0.24], [7.26, 12.94, 10.77], [13.1, 2.29, 13.87], [6.55, 1.32, 8.02], [10.56, 8.62, 12.59], [12.21, 4.22, 7.59], [3.72, 7.41, 1.28], [6.65, 14.43, 2.0], [13.3, 11.42, 8.45], [11.8, 13.31, 4.11], [11.75, 5.33, 4.3], [10.61, 11.8, 10.51], [1.08, 13.48, 13.29], [13.38, 1.5, 10.2], [14.07, 6.82, 9.98], [4.23, 4.5, 3.81], [11.59, 9.84, 2.28], [7.25, 6.68, 7.64], [3.53, 7.79, 9.3], [11.15, 6.02, 0.48], [7.95, 4.4, 12.86], [0.94, 7.8, 13.1], [1.93, 13.76, 9.12], [1.77, 10.48, 11.07], [6.86, 5.75, 1.45], [14.33, 0.5, 1.95], [0.38, 3.5, 4.24]]}}, "density": {"method": "The volume that VASP's r²SCAN+rVV10 gave after the learned potential's quench.", "known_error": "It was about 4% under the measured density in 32 chalcogenide glasses and films.", "g_per_cm3": 5.37}, "thermal_conductivity": {"method": "Calculated by the harmonic theory of Allen and Feldman, in r²SCAN+rVV10 without spin, by our plane-wave PAW DFT code. That relaxed the cell's atoms again at its volume, to 0.003 eV/Å, and found its force constants by perturbation theory, at 300 eV and Γ. They were interpolated to 4×4×4 wavevectors, with the long-ranged forces of the Born charges. A mode's diffusivity sums its couplings to the others by the heat flux, and we gave that sum's delta function a Gaussian's standard deviation of 0.34 meV, which is four spacings of the lower half of the modes. The modes have Bose–Einstein statistics, and the structure is frozen at every temperature. Anharmonicity, the long free paths of sound waves, any electrons' heat and a film's interfaces are left out.", "known_error": "It usually reads low, and it failed its check on changes. For about 35 chalcogenide glasses and films at room temperature, it gave a median of about 0.75 of the measured value, and 0.6 to 1.15 for eight in ten. Most bulk selenides read about 0.7, as did Ge₂Sb₂Te₅, the best-measured film, while one laboratory's films and two Te-rich glasses mostly read high. It followed the changes among bulk Ge–Ga–Se glasses, but among like tellurides it did worse than assuming none. Other temperatures are unchecked, and many such glasses soften or crystallise below 600 K.", "at_300_k_w_per_m_k": 0.166, "along_x_y_and_z_at_300_k_w_per_m_k": [0.178, 0.179, 0.141], "by_temperature_w_per_m_k": {"100 K": 0.151, "150 K": 0.16, "200 K": 0.163, "250 K": 0.165, "300 K": 0.166, "400 K": 0.167, "500 K": 0.167, "600 K": 0.168}}, "dielectric_response": {"method": "Perturbation theory in r²SCAN+rVV10 by our DFT code, on one shifted k-point, with the ions' part from the harmonic modes at Γ. One soft mode can dominate that part in a cell.", "known_error": "These weren't checked against measurements, and defect levels in a quenched cell's gap can inflate them. In 99 chalcogenide cells the electronic constant was a median 6% above that of a method in VASP, and the static one 9%. In this cell, the program warned that the k-points may be too few for this response.", "electronic_dielectric_constant": 14.8, "static_dielectric_constant": 32.5, "mean_born_charges_e": {"Ge": 2.82, "Sb": 1.97, "Se": -2.31}}, "notes_on_the_results": {"remarks": ["1 of the 6 melts showed Bragg peaks at first, and ended amorphous only when cooled again, faster."]}, "run_times": ["r²SCAN+rVV10 relaxation, perturbation theory with a field and Allen–Feldman sums in our DFT code (100 atoms): 869 s on 16 vCPUs (AMD EPYC)."]}